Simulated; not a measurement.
{"formula": "Ag2CdGeS4", "space_group": "Pmn2_1", "property": "band gap", "method": {"name": "HSE06, without phonons or spin–orbit coupling, but for the values that name the coupling", "program": "dft", "known_error": "In our tests on 80 compounds of Cu or Ag, HSE06 missed the measured gap by 0.35 eV on average, and was usually too narrow."}, "values": {"band_gap_eV": 1.76, "gap_type": "direct", "valence_top_at": "Γ", "conduction_bottom_at": "Γ", "least_direct_gap_eV": 1.76, "band_gap_with_spin_orbit_eV": 1.75}, "measured": ["Measured on Ag2CdGeS4 (orthorhombic): band gap 2.32 eV.", "Measured on CdAg2GeS4 (Pna21): band gap 2.32 eV (UV/vis/NIR diffuse reflectance).", "Measured on Ag2CdGeS4 (orthorhombic, Pna2_1, Pna21): band gap 2.32 eV."], "structure": {"cell": {"a": 7.785, "b": 7.102, "c": 6.654}, "sites": [["Ag", "4b", 0.2411, 0.1729, 0], ["Cd", "2a", 0, 0.3583, 0.4805], ["Ge", "2a", 0, 0.6739, 0.9847], ["S", "2a", 0, 0.3818, 0.8652], ["S", "2a", 0, 0.6802, 0.3191], ["S", "4b", 0.2318, 0.8313, 0.8779]], "relaxed_in": "r²SCAN", "starting_structure": "a calculated one from the Materials Project"}, "ground_state": {"method": "r²SCAN", "program": "dft", "energy_above_hull_meV_per_atom": 0, "band_gap_eV": 1.08, "magnetic_order": "none"}, "notes_on_the_results": {"notes": ["The gap with spin–orbit coupling is HSE06's, less the 0.01 eV that the coupling takes from the gap in r²SCAN on this structure."]}, "run_times": {"this_property": ["HSE06 single point (16 atoms, 54 k-points): 2.4 min on 16 vCPUs (AMD EPYC).", "r²SCAN+SOC single point with band energies (16 atoms, 36 k-points, with a search for the band edges): 10 min on 16 vCPUs (Intel Xeon).", "Together these used 3.4 vCPU-hours.", "Of these, the runs added for a study of the band edges with spin–orbit coupling used 2.7 vCPU-hours."]}}